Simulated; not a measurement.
{"formula": "Sr3OsO6", "space_group": "P-1", "property": "Bader charges", "method": {"name": "r²SCAN, with Bader's analysis of the density", "program": "our DFT code", "known_error": "In our tests on over 100 crystals, our DFT code's and VASP's mean charges of an element differed by 0.01 e in the median, and by about 0.3 e at most, in perchlorates, where our DFT code's match a calculation with all the electrons."}, "notes": ["Sites are numbered by element in the order of the structure's list, and are given only where an element's atoms differ by 0.05 e or more.", "A Bader charge is not an oxidation state: in a salt it's usually smaller, and in an alloy it also counts how the atoms share the space.", "Our own script averages the atoms' charges, and gives any maximum of the density on a bond between two like atoms of a non-metal or metalloid to those atoms.", "Electrons between the atoms, as in an electride, count as an atom's unless the density has a maximum there.", "The values leave out spin–orbit coupling.", "The remaining notes are on the crystal's structure and ground state.", "Without a U, r²SCAN can turn an insulating oxide or halide with moments into a metal.", "The magnetic orders were compared without spin–orbit coupling, which is strong on Os, and can change which is lowest.", "r²SCAN can give a metal moments that are too large, or that the real one lacks, and can choose the wrong order."], "caution": "The crystal's structure or ground state is in some doubt; see the notes after the results.", "values": {"mean_charges_e": {"Sr": 1.61, "Os": 2.57, "O": -1.23}, "charges_of_unlike_sites_e": {"Sr1": 1.58, "Sr2": 1.63, "O1": -1.22, "O2": -1.21, "O3": -1.28}, "mean_basin_volumes_Å3": {"Sr": 16.9, "Os": 9.9, "O": 14.4}}, "structure": {"cell": {"a": 5.825, "b": 5.846, "c": 5.914, "alpha": 90.05, "beta": 118.63, "gamma": 119.01}, "sites": [["Sr", "1a", 0, 0, 0], ["Sr", "2i", 0.4953, 0.2598, 0.7248], ["Os", "1g", 0, 0.5, 0.5], ["O", "2i", 0.0238, 0.7999, 0.362], ["O", "2i", 0.0687, 0.6798, 0.816], ["O", "2i", 0.4542, 0.6741, 0.6787]], "relaxed_in": "r²SCAN", "starting_structure": "a calculated one from the Open Quantum Materials Database"}, "ground_state": {"method": "r²SCAN", "program": "our DFT code", "energy_above_hull_meV_per_atom": 30, "magnetic_order": "antiferromagnetic"}, "notes_on_the_results": {"notes": ["The remaining notes are on the crystal's structure and ground state.", "The crystal lies 30 meV per atom above another structure of this formula, one built by analogy with a form of Sr₃TeO₆, in space group P-1 too but with its atoms arranged differently.", "Spin–orbit coupling takes the ground state's density of states at the Fermi level from 0.20 to 0.01 per eV per atom."]}, "run_times": {"this_property": ["Our DFT code, r²SCAN single point with Bader charges (20 atoms, 352 k-points, spin-polarised): 2.0 min on 16 vCPUs (AMD EPYC)."]}}